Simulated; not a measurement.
{"formula": "FeCoZnGe", "space_group": "I-4m2", "property": "magnetic moments under pressure", "method": {"name": "r²SCAN, from cells of slightly less and more volume with the shape and atoms relaxed, at 0 K", "program": "dft", "known_error": "In our tests of r²SCAN on three strongly magnetic metals, the net moment's fall with pressure was within 12% of the measured one in two of them, but three times too small in YFe₂, and in 29 crystals whose d ln m/d ln V was 1 or more, another meta-GGA found no magnetic order in half, and typically differed by a factor of two in the rest."}, "notes": ["The remaining notes are on the crystal's structure and ground state.", "r²SCAN puts the magnetic metals Cr, Fe and Co too low in energy beside many of their compounds, so one that has been made can seem unstable, most of all where that element is among its competing phases.", "r²SCAN can give a metal moments that are too large, or that the real one lacks, and can choose the wrong order."], "values": {"log_moment_slope_with_log_volume": 2.91, "hydrostatic_bulk_modulus_GPa": 145}, "structure": {"cell": {"a": 3.892, "c": 6.359}, "sites": [["Fe", "2a", 0, 0, 0], ["Co", "2b", 0, 0, 0.5], ["Zn", "2c", 0, 0.5, 0.25], ["Ge", "2d", 0, 0.5, 0.75]], "relaxed_in": "r²SCAN", "starting_structure": "a calculated one from the Open Quantum Materials Database"}, "ground_state": {"method": "r²SCAN", "program": "dft", "energy_above_hull_meV_per_atom": 181, "magnetic_order": "antiferromagnetic"}, "notes_on_the_results": {"notes": ["With 2% less and more volume (steps of 0.02 in ln V), and the shape and atoms relaxed, in the same magnetic order, the pressure changes by +3.15 and −2.66 GPa, which is a bulk modulus of 145 GPa. Each 1% of volume changes a by 0.28% and c by 0.43%.", "The integral of the spin density's size, which is 0.87 μB per atom, changes by −5.25% when squeezed and by +6.37% when stretched, so d ln m/d ln V is 2.91.", "The remaining notes are on the crystal's structure and ground state.", "The crystal's relaxation began in space group F-43m with 4 atoms in the primitive cell, and didn't keep that symmetry."]}, "run_times": {"this_property": ["r²SCAN relaxation in a fixed cell, 7 runs (8 atoms, 968 k-points, spin-polarised, 1 step): 8 to 31 s each on 16 vCPUs, summing to 1.9 min."]}}